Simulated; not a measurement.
{"formula": "HfFe6Ge6", "space_group": "P6/mmm", "property": "plasma frequency and Fermi velocity", "method": {"name": "r²SCAN", "program": "The DFT code and BoltzTraP2 26.3.1", "known_error": "In our tests on 28 metals, its plasma frequencies missed the measured ones by 13% in the median and were mostly too high, most of all in the magnets Fe and FeSn, at 1.7 and 2.6 times the measured."}, "notes": ["BoltzTraP2 interpolated the bands from 105 irreducible k-points. The sums over the Fermi surface are at 300 K, without spin–orbit coupling. The plasma frequency is Drude's, unscreened. All electrons are taken to have one mean free path λ, which isn't calculated. Correlations that make electrons heavier are left out.", "These are the figures of the magnetic order that is given, and can change much with that order.", "The remaining notes are on the crystal's structure and ground state.", "r²SCAN can give a metal moments that are too large, or that the real one lacks, and can choose the wrong order."], "caution": "Some of these results are doubtful; see the notes after them.", "structure": {"cell": {"a": 5.058, "c": 8.106}, "sites": [["Hf", "1a", 0, 0, 0], ["Fe", "6i", 0.5, 0, 0.2499], ["Ge", "2c", "1/3", "2/3", 0], ["Ge", "2d", "1/3", "2/3", 0.5], ["Ge", "2e", 0, 0, 0.3379]], "relaxed_in": "r²SCAN", "starting_structure": "a measured one from the Crystallography Open Database"}, "values": {"plasma_frequency_eV": 1.33, "rms_fermi_velocity_1e5_m_per_s": 2.09, "resistivity_times_mean_free_path_1e-16_ohm_m2": 69.5, "lowest_plasma_frequency_eV": 1.16, "highest_plasma_frequency_eV": 1.61, "resistivity_times_mean_free_path_along_best_axis_1e-16_ohm_m2": 48.6, "resistivity_times_mean_free_path_along_worst_axis_1e-16_ohm_m2": 88.5}, "ground_state": {"method": "r²SCAN", "program": "dft", "energy_above_hull_meV_per_atom": 0, "magnetic_order": "antiferromagnetic"}, "notes_on_the_results": {"notes": ["The plasma frequency is 1.16 eV in the ab plane and 1.61 along c, with a root mean square of 1.33.", "The resistivity times λ is 88.5 × 10⁻¹⁶ Ω m² in the ab plane and 48.6 along c, with a harmonic mean of 69.5.", "In this method it has few carriers, whose number rests on a slight overlap of the bands, so these figures are only rough."]}, "run_times": {"this_property": ["r²SCAN single point with band energies, 3 runs (13 atoms, 600 k-points, spin-polarised): from 29 s (bands at 48 k-points) to 52 s (bands at 320 k-points) on 16 vCPUs (AMD EPYC), summing to 1.9 min.", "BoltzTraP2, band interpolation and Boltzmann transport, 2 runs (13 atoms, 10 bands): 4 s (48 irreducible k-points) and 4 s (105 irreducible k-points) on 4 vCPUs (Intel Xeon).", "Together these used 32 vCPU-minutes."]}}